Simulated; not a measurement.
{"material": "Cmcm ScSi(010) on Pbam Y₄C₅(100)", "family": "joints between two conductors", "design": {"substrate": "Y4C5", "film": "ScSi", "fit": 1}, "method": "One abrupt interface between two stoichiometric slabs in vacuum, at 0 K, with the film strained to the substrate. Indices are on the axes of each space group's standard setting. Each crystal was relaxed beforehand in r²SCAN+rVV10 in VASP. The learned potential PET-MAD ranked its faces and endings, and with D3 chose the arrangement, and but for magnetic metals and some other magnets set the film's thinning and inner displacements and each slab's far face, which DFT holds as they are. r²SCAN+rVV10 in our DFT code (PAW, 480 eV, dipole correction) relaxed up to 6 Å on each side of the interface, and the same atoms of each slab alone, for up to three pairs of endings. The values are those of the pair with the highest work of separation less the cost of its two cuts, which is the potential's less what the bare slabs gain in DFT.", "check_against_measurements": {"summary": "The works were compared with published values for 30 pairs. The 6 pairs of solid elements, whose values rest on estimated surface energies, were 0.27 J/m² off (root mean square), but the 24 of a metal on a carbide, nitride or boride, mostly measured as liquid drops and then raised by 28% (the median by which the solid metals' calculated surface energies exceed their liquids' measured surface tensions), were 1.3 J/m² too high on average, and their differences hardly beat predicting none (1.15 against 1.26 J/m²). The work functions of 41 faces, nearly all of elements, were 0.31 eV off, and 0.11 eV too low on average. Works between other compounds, and the distance, are unchecked. About a fifth of the library was added after this comparison: most of its magnets, ordered alloys and semimetals, every crystal of over 24 atoms, and those with Pr, Nd or a noble gas.", "properties": {"work of separation": {"bar": "missed, with an error in a change of 1.18 J/m², against a bar of 0.45 and 1.44 for predicting no change", "least_change_taken_as_resolved": "1.45 J/m²"}, "contact potential": {"bar": "missed, with an error in a change of 0.41 eV, against a bar of 0.30 and 0.82 for predicting no change", "least_change_taken_as_resolved": "0.45 eV"}}}, "warnings": ["Nothing tests how far the two crystals would react in time, or whether this interface could be grown. Other faces, endings or oxygen contents can give very different values."], "substrate": {"formula": "Y4C5", "space_group": "Pbam", "lattice_lengths_A": [6.567, 11.939, 3.661], "face": "(100)", "cells_in_the_ending": 1, "outer_planes_before_relaxing": "Y, YC₂ at 0.9 Å, C at 1.6 Å, YC₂ at 2.4 Å (the cut goes through a plane of Y₂, and leaves it partly filled, with Y)", "on_the_relaxed_bare_face": "each element's outermost atom lies at a depth of 0.0 Å for Y and 0.6 Å for C", "bare_work_function_eV": 3.47}, "film": {"formula": "ScSi", "space_group": "Cmcm", "lattice_lengths_A": [3.986, 9.885, 3.663], "face": "(010)", "cells_in_the_ending": 1, "outer_planes_before_relaxing": "Sc, Si at 0.6 Å, Si at 2.2 Å, Sc at 2.8 Å", "on_the_relaxed_bare_face": "each element's outermost atom lies at a depth of 0.0 Å for Sc and 0.4 Å for Si", "note": "The lattice lengths are the unstrained crystal's, and the bare levels the strained film's.", "bare_work_function_eV": 2.66}, "fit": "3 cells of ScSi(010) on 1 of Y₄C₅(100), with [001] along [001], in 43.7 Å² and 72 atoms; the film is strained by +0.0% and −0.2% in the plane and +0.2% along its normal", "values": {"work_of_separation_J_per_m2": 1.35, "shortest_distance_across_A": 2.36, "contact_potential_eV": -0.81}, "standard_errors": {}, "definitions": {"work_of_separation_J_per_m2": "The energy to part the interface into two relaxed slabs, with the film still strained.", "shortest_distance_across_A": "The shortest distance between an atom of the substrate and one of the film.", "contact_potential_eV": "The film's work function less the substrate's, on the bare faces that join."}, "search": ["the learned potential PET-MAD, with D3's dispersion, relaxed 32 placings, and has a work of separation of 1.57 J/m² for this one", "Y₄C₅ ends, before relaxing and in one cell of its face, in Y, YC₂ at 0.9 Å, C at 1.6 Å, YC₂ at 2.4 Å (the cut goes through a plane of Y₂, and leaves it partly filled, with Y)", "ScSi ends, before relaxing and in one cell of its face, in Sc, Si at 0.6 Å, Si at 2.2 Å, Sc at 2.8 Å"], "other_endings": [], "bonding": "shortest distance across 2.36 Å (Sc–C, the film's atom first); contacts within 1.17 times their covalent radii and 0.7 Å of both atoms' shortest: Sc–C 2.3 per nm² at 2.36 Å, Sc–Y 4.6 per nm² at 2.93–3.56 Å, Si–Y 6.9 per nm² at 3.07–3.41 Å", "structure": {"cell_A": [[3.661, 0.0, 0.0], [0.0, 11.939, 0.0], [0.0, 0.0, 40.32]], "symbols": "Y C Y C C C Y C Y Y C Y C C C Y C Y Y C Y C C C Y C Y Y C Y C C C Y C Y Sc Si Si Sc Sc Si Si Sc Sc Si Si Sc Sc Si Si Sc Sc Si Si Sc Sc Si Si Sc Sc Si Si Sc Sc Si Si Sc Sc Si Si Sc", "substrate_atoms": 36, "positions_from_the_learned_potential_A": [[1.84, 5.55, 6.53], [1.84, 3.21, 7.12], [0.01, 8.4, 7.5], [1.83, 2.12, 7.77], [0.0, 6.01, 8.03], [1.83, 10.06, 8.94], [0.0, 3.61, 8.8], [1.84, 8.74, 9.03], [1.84, 6.48, 9.75], [1.83, 0.49, 9.71], [1.83, 2.83, 10.48], [0.0, 9.61, 10.69], [1.83, 4.13, 10.71], [3.66, 0.02, 11.37], [1.83, 7.83, 12.03], [0.0, 2.34, 12.09], [1.83, 9.13, 12.29], [1.83, 11.43, 12.99], [1.83, 5.46, 13.06], [1.83, 3.16, 13.75], [3.65, 8.3, 13.95], [1.83, 1.86, 14.03], [3.66, 5.97, 14.68], [1.81, 10.07, 15.28], [0.0, 3.63, 15.38], [1.82, 8.77, 15.58], [1.83, 6.46, 16.34], [1.79, 0.54, 16.25], [1.84, 2.79, 17.07], [3.63, 9.57, 17.2], [1.84, 4.1, 17.22], [3.6, 0.02, 17.8], [1.83, 8.0, 18.32], [0.03, 2.51, 18.69], [1.81, 9.11, 18.96], [1.7, 11.48, 19.27], [0.37, 5.1, 33.79], [2.2, 3.11, 33.33], [0.37, 3.11, 31.74], [2.2, 1.12, 31.14], [0.38, 3.11, 28.99], [2.21, 5.1, 28.41], [0.38, 5.1, 26.81], [2.21, 3.11, 26.23], [0.37, 5.11, 24.07], [2.2, 3.18, 23.47], [0.37, 3.16, 21.82], [2.23, 1.19, 21.58], [0.37, 1.12, 33.79], [2.2, 11.07, 33.33], [0.37, 11.07, 31.74], [2.2, 9.08, 31.14], [0.38, 11.07, 28.99], [2.21, 1.12, 28.41], [0.38, 1.12, 26.81], [2.21, 11.07, 26.23], [0.37, 1.14, 24.09], [2.21, 11.03, 23.5], [0.36, 11.04, 21.9], [2.22, 8.98, 21.26], [0.37, 9.08, 33.79], [2.2, 7.09, 33.33], [0.37, 7.09, 31.74], [2.2, 5.1, 31.14], [0.38, 7.09, 28.99], [2.21, 9.08, 28.41], [0.38, 9.08, 26.81], [2.21, 7.09, 26.23], [0.37, 9.05, 24.06], [2.2, 7.07, 23.47], [0.36, 7.04, 21.92], [2.19, 5.1, 21.24]], "relaxed_positions_A": [[1.84, 5.55, 6.53], [1.84, 3.21, 7.12], [0.01, 8.4, 7.5], [1.83, 2.12, 7.77], [0.0, 6.01, 8.03], [1.83, 10.06, 8.94], [0.0, 3.61, 8.8], [1.84, 8.74, 9.03], [1.84, 6.48, 9.75], [1.83, 0.49, 9.71], [1.83, 2.83, 10.48], [0.0, 9.61, 10.69], [1.83, 4.13, 10.71], [3.66, 0.02, 11.37], [1.83, 7.83, 12.03], [0.0, 2.34, 12.09], [1.83, 9.13, 12.29], [1.83, 11.43, 12.99], [1.83, 5.46, 13.06], [1.83, 3.16, 13.75], [3.67, 8.28, 13.98], [1.83, 1.87, 14.04], [3.67, 5.98, 14.67], [1.85, 10.11, 15.37], [0.01, 3.66, 15.38], [1.84, 8.8, 15.56], [1.84, 6.47, 16.35], [1.85, 0.51, 16.28], [1.86, 2.81, 17.12], [3.69, 9.55, 17.26], [1.85, 4.12, 17.16], [3.67, 0.04, 17.84], [1.88, 7.97, 18.33], [0.04, 2.38, 18.71], [1.88, 9.06, 19.03], [1.8, 11.45, 19.33], [0.27, 5.16, 33.92], [2.1, 3.17, 33.47], [0.27, 3.16, 31.88], [2.1, 1.17, 31.28], [0.28, 3.16, 29.13], [2.11, 5.15, 28.55], [0.28, 5.15, 26.95], [2.11, 3.16, 26.37], [0.28, 5.16, 24.2], [2.11, 3.22, 23.6], [0.27, 3.23, 21.93], [2.11, 1.24, 21.68], [0.27, 1.18, 33.92], [2.1, 11.13, 33.47], [0.27, 11.12, 31.88], [2.1, 9.13, 31.28], [0.28, 11.12, 29.13], [2.11, 1.17, 28.55], [0.28, 1.17, 26.95], [2.11, 11.12, 26.37], [0.27, 1.19, 24.19], [2.11, 11.09, 23.62], [0.27, 11.09, 21.97], [2.11, 9.02, 21.38], [0.27, 9.14, 33.92], [2.1, 7.15, 33.47], [0.27, 7.14, 31.88], [2.1, 5.15, 31.28], [0.28, 7.14, 29.13], [2.11, 9.13, 28.55], [0.28, 9.13, 26.95], [2.11, 7.14, 26.37], [0.28, 9.11, 24.17], [2.11, 7.12, 23.61], [0.28, 7.09, 22.0], [2.11, 5.16, 21.43]], "largest_force_eV_per_A": 0.037}, "run_times": ["structure search with the learned potential PET-MAD and D3 (72 atoms): 123 s on 16 vCPUs (Intel Xeon).", "r²SCAN+rVV10 relaxation of a slab in our DFT code (72 atoms): 371 s on 16 vCPUs (Intel Xeon).", "r²SCAN+rVV10 single point of a slab in our DFT code, 3 runs (36 to 72 atoms): 50 to 299 s each on 16 vCPUs (Intel Xeon).", "r²SCAN+rVV10 relaxation of a slab in our DFT code, 2 runs (36 atoms): 46 to 60 s each on 16 vCPUs (Intel Xeon)."]}